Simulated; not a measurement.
{"step": "H in the N vacancy → the vacancy + H on a nearby anion, in a cell of charge +2", "site": "a vacancy of N", "place": "1.6 Å into the GaN from interface 1, the Ga face, (0001), of GaN under Al₀.₂₅Ga₀.₇₅N", "stack": "Al₀.₂₅Ga₀.₇₅N on GaN(0001)", "series": ["the reactions of one N vacancy (at N133, a vacancy of N) in a stack of Al₀.₂₅Ga₀.₇₅N on GaN(0001), by the reagent", "the step H in the N vacancy → the vacancy + H on a nearby anion, in a cell of charge +2, at the N vacancy of GaN in a stack of Al₀.₂₅Ga₀.₇₅N on GaN(0001), by its depth at interface 1, the Ga face, (0001), of GaN under Al₀.₂₅Ga₀.₇₅N"], "model": "The clean cell has 320 atoms and is 12.7 × 11.0 Å in the plane. It repeats 13 Å of GaN and 13 Å of Al₀.₂₅Ga₀.₇₅N, with no vacuum. The cell is a coherent (0001) superlattice of 13 Å of GaN and 13 Å of Al₀.₂₅Ga₀.₇₅N, with GaN's r²SCAN lattice constant in the plane (a = 3.184 Å). The Al₀.₂₅Ga₀.₇₅N is stretched by 0.7%. An alloy is ordered, so that each site's four neighbours have their sublattice's mean composition, and its band edges differ somewhat from a random one's. The stack has no carriers to screen its interfaces' polarisation charges, so each layer has a field, and there is no electron gas. It was built from the ideal lattices, and r²SCAN relaxed its atoms and its period.", "method": "Plane-wave PAW DFT in our DFT code, with waves that fade out about a cutoff of 510 eV and end at 561, the one k-point (¼, ¼, ¼) and 0.01 eV of Gaussian smearing. A model of springs sketched routes for this step, with its possible partners and the sides from which they meet. A learned potential followed those, and proposed 4 routes. The meta-GGA r²SCAN took a single point at each one's top, and relaxed the ends of each, with all atoms free in a fixed lattice. It ran a climbing-image nudged elastic band of five inner images on 3 of them, and the one with about the lowest top is given, with a preference for the named bonds and for low ends. The screened hybrid HSE06 then relaxed that route's ends and band again. The values in the double range-separated hybrid HISS are single points on HSE06's structures. A charge's periodic images are removed by this study's own solution of Komsa and Pasquarello's model for layered dielectrics. A band edge is the bulk's in the same functional, lined up by the potential in its layer. Every functional's start, top and end were solved with a search for lower electronic states. This is one step at one site of one model, and another mechanism can be lower. The energies have no vibrations, tunnelling or temperature.", "known_errors": "Against 10 measured activation energies of H₂'s reaction with dangling bonds and of the H's loss, with zero-point terms, HSE06 was 0.35 eV off on average (16% of their size). That missed our marks, but beat predicting no change between like cases. The others' mean misses were: HISS 0.36 eV (17%), r²SCAN 0.39 eV (18%). At the Si and Ge of a channel, its barriers counted from H₂ in the gas were on average 0.33 eV too low (21%), and its energies to free an H atom 0.48 eV too high (18%). Some of the measured barriers count from H₂ dissolved in the oxide, which could move that first error by 0.1 eV (6%) either way. Those are all in Si, SiGe, SiC or SiO₂, and no other material's, passivant's or step's energy was checked. In 162 cases drawn at random, a wider search from another seed found a top over 0.1 eV lower in r²SCAN for 11, by up to 1.05 eV (65% of its barrier). In 124 cases, VASP's r²SCAN barrier on the same structures differed by 0.01 eV on average (0.9%).", "notes": ["In HSE06 the program warned that an end may lie above its minimum, which would make the barrier from it too low."], "conventions": "The reaction energy is the end's less the start's. Each is this route's own local minimum, with the reactants or the products side by side, and their lowest form can lie well under it. Atoms keep their numbers in the clean stack, but for added ones and the site's own H, which follow those, and z runs across the layers. Each near atom is given in one periodic image, so a bond may cross the cell's edge. An IAO charge is an atom's charge in our DFT code's intrinsic atomic orbitals. This thin cell's gap is wider than the bulk's, so it can hold a carrier on atoms that it would leave in a thick layer.", "bonds_in_HSE06": {"formed": ["N142–H321"]}, "barrier_eV": {"HSE06": 2.34, "HISS": 2.61, "r²SCAN": 2.28}, "reverse_barrier_eV": {"HSE06": 0.99, "HISS": 1.08, "r²SCAN": 0.88}, "reaction_energy_eV": {"HSE06": 1.35, "HISS": 1.54, "r²SCAN": 1.4}, "agreement_of_the_functionals": {"spread_of_the_barrier": "0.33 eV, or 14% of HSE06's barrier", "all_give_the_reaction_energy_one_sign": true}, "paths": {"HSE06": {"distance_along_it_angstrom": [0.0, 0.49, 1.21, 1.84, 2.52, 3.15, 4.0], "uncorrected_energy_eV": [0.0, 0.09, 0.98, 2.33, 1.38, 1.32, 1.34], "lengths_angstrom": {"N142–H321": [3.16, 2.82, 2.2, 1.49, 1.03, 1.03, 1.03], "Ga153–H321": [2.07, 1.89, 1.73, 1.7, 2.01, 1.9, 2.18]}}, "r²SCAN": {"distance_along_it_angstrom": [0.0, 0.48, 0.87, 1.35, 1.84, 2.35, 2.81], "uncorrected_energy_eV": [0.0, 0.08, 0.4, 1.31, 2.27, 1.47, 1.39], "lengths_angstrom": {"N142–H321": [3.15, 2.82, 2.51, 2.05, 1.49, 1.04, 1.03], "Ga153–H321": [2.05, 1.88, 1.79, 1.69, 1.69, 1.92, 2.17]}}}, "hydrogen's_vibrations_in_r²SCAN": {"moving_atoms_with_all_others_held": ["H321"], "harmonic_modes_per_cm": {"start": [664, 687, 746], "top": ["1379i", 762, 1522], "end": [758, 930, 3126]}, "zero_point_energy_to_add_eV": {"barrier": {"H": 0.012, "D": 0.008}, "reverse_barrier": {"H": -0.157, "D": -0.111}, "reaction_energy": {"H": 0.168, "D": 0.119}}}, "rates": {"about": "Estimates as (kT/h) exp(−barrier/kT), with any zero-point term above, and with no entropy or tunnelling. They are for atoms that already lie as at that end, so the supply of a reactant isn't in them. A barrier under 0.15 eV has none, nor has a path with no top between its ends, or an end that is held or that lies over a dip. The isotope ratio is from the harmonic partition functions of the modes above. An error of 0.1 eV is a factor of 18 at 125 °C, and of 6 at 400 °C.", "forward at 125 °C": {"log10_per_second": {"HSE06": -16.9, "HISS": -20.3, "r²SCAN": -16.1}, "spread_in_decades": 4.2, "rate_over_that_with_D_for_every_moving_H": 1.1}, "forward at 400 °C": {"log10_per_second": {"HSE06": -4.5, "HISS": -6.5, "r²SCAN": -4.0}, "spread_in_decades": 2.5, "rate_over_that_with_D_for_every_moving_H": 1.3}, "reverse at 125 °C": {"log10_per_second": {"HSE06": 2.4, "HISS": 1.2, "r²SCAN": 3.8}, "spread_in_decades": 2.6, "rate_over_that_with_D_for_every_moving_H": 4.0}, "reverse at 400 °C": {"log10_per_second": {"HSE06": 6.9, "HISS": 6.2, "r²SCAN": 7.7}, "spread_in_decades": 1.5, "rate_over_that_with_D_for_every_moving_H": 2.4}}, "electrons_in_HSE06": {"gap of GaN, eV": 3.21, "start": {"iao_charges": {"H321": -0.17, "Ga145": 0.83, "Ga153": 0.82, "Ga160": 0.82, "Ga117": 0.88, "N142": -0.84}, "localised orbitals over the valence edge of GaN": [{"eV": 3.26, "spin": "both", "filling": 0.0, "largest_shares": {"H321": 0.13, "Ga145": 0.1, "Ga160": 0.08, "N137": 0.04}}]}, "top": {"iao_charges": {"H321": 0.17, "Ga145": 0.81, "Ga153": 0.67, "Ga160": 0.7, "Ga117": 0.79, "N142": -0.82}, "localised orbitals over the valence edge of GaN": [{"eV": -0.51, "spin": "both", "filling": 1.0, "largest_shares": {"H321": 0.1, "N142": 0.09, "Ga160": 0.05, "Ga153": 0.05}}, {"eV": 2.45, "spin": "both", "filling": 0.0, "largest_shares": {"Ga145": 0.23, "H321": 0.16, "N142": 0.1, "N141": 0.05}}]}, "end": {"iao_charges": {"H321": 0.3, "Ga145": 0.69, "Ga153": 0.64, "Ga160": 0.7, "Ga117": 0.77, "N142": -0.83}, "localised orbitals over the valence edge of GaN": [{"eV": -0.53, "spin": "both", "filling": 1.0, "largest_shares": {"Ga153": 0.1, "Ga145": 0.08, "Ga160": 0.07, "Ga117": 0.05}}, {"eV": 3.14, "spin": "both", "filling": 0.0, "largest_shares": {"Ga145": 0.13, "Ga160": 0.1, "Ga153": 0.07, "Ga117": 0.06}}]}}, "ends_in_HSE06": {"start": [{"atom": "H321", "bonds_angstrom": {}}, {"atom": "Ga145", "bonds_angstrom": {"N161": 1.889, "N141": 1.891, "N137": 1.892}, "bond_angles_degrees": [114.2, 114.3, 115.2]}, {"atom": "Ga153", "bonds_angstrom": {"N142": 1.893, "N129": 1.895, "N169": 1.9}, "bond_angles_degrees": [113.6, 114.5, 115.1]}, {"atom": "Ga160", "bonds_angstrom": {"N139": 1.894, "N132": 1.895, "N176": 1.901}, "bond_angles_degrees": [113.5, 114.3, 114.9]}, {"atom": "Ga117", "bonds_angstrom": {"N105": 1.872, "N112": 1.872, "N97": 1.873}, "bond_angles_degrees": [118.3, 118.3, 118.4]}, {"atom": "N142", "bonds_angstrom": {"Ga153": 1.893, "Ga151": 1.954, "Ga126": 1.967, "Ga146": 1.982}, "bond_angles_degrees": [104.1, 108.1, 108.7, 109.8, 112.8, 113.0]}], "end": [{"atom": "H321", "bonds_angstrom": {"N142": 1.03}}, {"atom": "Ga145", "bonds_angstrom": {"N161": 1.924, "N137": 1.928, "N141": 1.931}, "bond_angles_degrees": [109.7, 110.6, 110.8]}, {"atom": "Ga153", "bonds_angstrom": {"N129": 1.917, "N169": 1.922, "N142": 2.012}, "bond_angles_degrees": [107.7, 108.1, 111.9]}, {"atom": "Ga160", "bonds_angstrom": {"N132": 1.919, "N176": 1.924, "N139": 1.937}, "bond_angles_degrees": [110.7, 111.1, 111.8]}, {"atom": "Ga117", "bonds_angstrom": {"N97": 1.895, "N112": 1.9, "N105": 1.907}, "bond_angles_degrees": [114.0, 114.0, 114.5]}, {"atom": "N142", "bonds_angstrom": {"H321": 1.03, "Ga153": 2.012, "Ga146": 2.216}, "bond_angles_degrees": [84.9, 107.0, 168.1]}]}, "near_atoms_in_HSE06_angstrom": {"start": {"H321": [-1.59, -0.36, 0.36], "N142": [1.56, -0.37, 0.16], "Ga153": [0.14, -1.38, 0.88], "Ga160": [-1.61, 1.63, 0.88], "Ga151": [1.59, 1.47, 0.82], "N139": [-0.02, 2.36, 0.16], "Ga126": [1.59, -0.37, -1.8], "Ga117": [-1.61, -0.38, -2.19], "N105": [0.0, -1.31, -2.43], "Ga123": [0.0, 2.39, -1.8], "N169": [-0.02, -1.33, 2.77], "N129": [-0.03, -3.13, 0.16], "N112": [-1.61, 1.48, -2.43], "N103": [1.58, 1.46, -2.43], "Ga146": [3.19, -1.3, 0.8], "N176": [-1.64, 1.47, 2.77], "Ga190": [1.6, -0.37, 3.42], "Ga145": [-3.36, -1.39, 0.87], "Ga181": [-1.61, -0.38, 3.41], "N132": [-3.2, 2.36, 0.16], "N97": [-3.22, -1.31, -2.43], "N162": [3.17, -1.29, 2.74], "N161": [-3.19, -1.29, 2.75], "Ga157": [1.59, -4.07, 0.81], "Ga149": [-1.6, -4.06, 0.83], "Al177": [-0.02, -3.15, 3.4], "N141": [-4.78, -0.37, 0.16]}, "top, those over 0.1 Å from the start": {"H321": [0.0, 0.0, 0.0], "N142": [1.45, -0.32, 0.13], "Ga153": [-0.04, -1.43, 0.92], "Ga160": [-1.56, 1.53, 0.83], "Ga117": [-1.58, -0.37, -2.01]}, "end, those over 0.1 Å from the start": {"H321": [0.67, 0.3, -0.29], "N142": [1.4, -0.31, 0.13], "Ga153": [-0.16, -1.35, 0.86], "Ga160": [-1.61, 1.5, 0.85], "Ga151": [1.63, 1.59, 0.91], "Ga126": [1.63, -0.41, -1.96], "Ga117": [-1.6, -0.39, -1.95], "Ga145": [-3.22, -1.32, 0.82]}}, "other_routes_in_r²SCAN": ["Its top lies 0.04 eV over the given one's.", "Its top lies 0.04 eV over the given one's."], "run_times": ["r²SCAN relaxation in our DFT code (320 atoms): 90 s on 16 vCPUs (AMD EPYC).", "r²SCAN single point with a search for lower states in our DFT code, 4 runs (320 atoms): 120 to 629 s each on 32 vCPUs (AMD EPYC, Intel Xeon).", "sketches of the reaction's routes from a model of springs: 6 s on 2 vCPUs (AMD EPYC).", "searches for saddles and their ends with a learned potential, and not DFT (320 atoms): 103 s on one shared H100.", "r²SCAN single point in our DFT code, 4 runs (320 atoms): 101 to 242 s each on 16 vCPUs (Intel Xeon).", "r²SCAN relaxation of a reaction's end in our DFT code, 8 runs (320 atoms): 142 to 556 s each on 16 vCPUs (AMD EPYC, AMD EPYC 9755, Intel Xeon).", "r²SCAN elastic band in our DFT code, 3 runs (320 atoms): 556 to 925 s each on 32 vCPUs (AMD EPYC, Intel Xeon).", "HSE06 relaxation in our DFT code (320 atoms): 226 s on 32 vCPUs (AMD EPYC).", "HSE06 single point with a search for lower states in our DFT code (320 atoms): 52 s on one H200.", "HSE06 relaxation of a reaction's end in our DFT code, 2 runs (320 atoms): 282 to 486 s each on 32 vCPUs (AMD EPYC, Intel Xeon).", "HSE06 elastic band in our DFT code (320 atoms): 126 s on one H100.", "HSE06 single point with a search for lower states in our DFT code, 3 runs (320 atoms): 54 to 57 s each on one H100.", "HISS single point with a search for lower states in our DFT code, 3 runs (320 atoms): 67 to 68 s each on one H100.", "HISS single point with a search for lower states in our DFT code (320 atoms): 78 s on one H200.", "r²SCAN displacements of hydrogen in our DFT code, 3 runs (320 atoms): 279 to 846 s each on 16 vCPUs (AMD EPYC, Intel Xeon)."]}